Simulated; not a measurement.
{"material": "amorphous B₆₀C₄₀ at 1.830 g/cm³", "nominal_atomic_percent": {"B": 60.0, "C": 40.0}, "how_its_cells_were_made": "Learned potentials (NEPs) cooled 6 melts of about 100 atoms (starting temperature 3100 to 3400 K) at 6.8 to 7.4 K/ps, at the stated density. Of several coolings of each, the amorphous one of lowest energy was annealed by the learned potential PET-MAD. The amorphous ones were 6 from NEP89. VASP, in r²SCAN+rVV10 without spin, then relaxed each glass's atoms at 0 K. Springs hindered gas molecules from forming while it was hot. The density is an input. So fast a quench leaves far more dangling bonds than a real film has, and the composition may really crystallise or unmix.", "cell": "Number 4 of 6. One cell's values scatter about the glass's.", "atoms_in_the_cell": {"B": 60, "C": 40}, "structure": {"method": "A learned potential's quench, last relaxed in r²SCAN+rVV10 by our DFT code.", "cubic_cell_side_angstrom": 10.081, "positions_angstrom": {"B": [[2.53, 4.42, 1.59], [7.13, 7.31, 3.99], [0.14, 3.89, 2.8], [9.39, 6.28, 4.06], [0.8, 3.82, 6.79], [1.73, 4.9, 3.99], [8.26, 0.63, 2.67], [7.27, 5.65, 8.1], [8.0, 6.71, 1.95], [6.62, 2.74, 9.74], [5.89, 3.99, 4.94], [1.11, 9.48, 8.14], [7.12, 4.68, 3.48], [8.3, 3.46, 5.89], [9.04, 5.02, 0.4], [4.87, 4.54, 2.32], [8.53, 8.79, 4.45], [9.84, 2.51, 5.85], [2.01, 6.77, 3.06], [4.32, 4.11, 9.93], [7.86, 9.91, 5.71], [2.73, 9.35, 8.64], [4.49, 7.09, 3.84], [6.41, 1.36, 4.36], [4.1, 5.13, 4.75], [1.41, 1.33, 0.5], [4.24, 8.57, 8.48], [8.32, 6.19, 9.35], [1.69, 4.37, 9.22], [0.89, 0.63, 6.62], [0.72, 1.75, 4.41], [2.63, 3.74, 6.32], [1.44, 2.41, 6.07], [5.48, 9.02, 5.0], [6.67, 4.72, 0.8], [5.07, 1.22, 5.56], [9.7, 4.44, 5.53], [6.55, 2.58, 2.11], [5.08, 4.5, 7.14], [8.45, 8.76, 0.22], [8.74, 1.23, 8.88], [6.26, 6.46, 5.77], [0.06, 5.49, 6.94], [7.65, 3.66, 7.7], [7.21, 8.72, 8.8], [7.3, 2.98, 4.6], [7.56, 0.12, 9.69], [9.81, 0.21, 7.85], [0.8, 8.7, 4.51], [9.88, 7.24, 6.42], [8.11, 7.85, 7.47], [0.3, 0.58, 9.42], [9.48, 0.77, 5.54], [8.43, 5.1, 6.67], [2.14, 0.98, 5.46], [8.24, 9.65, 7.4], [5.02, 9.97, 9.5], [4.16, 2.23, 0.97], [9.2, 4.91, 8.46], [9.71, 8.39, 7.81]], "C": [[9.71, 7.68, 4.86], [8.26, 8.24, 1.74], [7.86, 2.55, 8.79], [2.0, 8.06, 3.76], [0.78, 0.15, 5.02], [3.61, 4.04, 7.5], [5.86, 4.12, 9.61], [5.8, 1.81, 0.89], [9.31, 0.91, 1.56], [0.15, 4.92, 4.06], [6.31, 0.17, 5.36], [0.55, 4.41, 8.17], [5.61, 8.66, 8.8], [3.49, 0.26, 9.63], [3.62, 0.5, 5.3], [5.34, 5.2, 5.72], [7.47, 6.5, 6.76], [2.64, 5.54, 2.68], [0.06, 4.38, 1.25], [3.21, 4.2, 8.83], [8.68, 7.73, 9.06], [0.55, 2.4, 3.01], [4.13, 5.7, 3.18], [3.35, 8.22, 4.12], [6.38, 4.13, 2.25], [7.75, 5.8, 0.72], [0.42, 1.57, 1.76], [8.25, 9.09, 2.88], [3.9, 3.74, 1.38], [6.23, 4.51, 8.19], [3.97, 9.32, 4.83], [7.89, 6.11, 3.45], [3.01, 1.28, 0.39], [5.81, 7.55, 4.63], [1.32, 4.38, 0.67], [9.06, 0.28, 0.21], [7.33, 1.8, 3.23], [6.18, 0.71, 0.1], [2.75, 4.52, 5.05], [5.61, 2.55, 5.06]]}}, "density": {"method": "It's an input.", "g_per_cm3": 1.83}, "pressure": {"method": "The static pressure at that density, in r²SCAN+rVV10 by our DFT code.", "known_error": "It was within 1.5 GPa of VASP's in 19 films. It depends on the quench, and isn't a prediction of a deposited film's stress.", "gpa": -7.3}, "thermal_conductivity": {"method": "Calculated by the harmonic theory of Allen and Feldman, in r²SCAN+rVV10 without spin, by our plane-wave PAW DFT code. That relaxed the cell's atoms again at its volume, to 0.003 eV/Å, and found its force constants by perturbation theory, at 500 eV and the k-point (¼, ¼, ¼). They were interpolated to 4×4×4 wavevectors. The long-ranged forces of the Born charges are left out in this cell, where the filled and empty levels at that k-point, which may be a defect's, lie within 0.5 eV, and the levels there are smeared by 0.05 eV. A mode's diffusivity sums its couplings to the others by the heat flux, and we gave that sum's delta function a Gaussian's standard deviation of 2.1 meV, which is four spacings of the lower half of the modes. The modes have Bose–Einstein statistics, and the structure is frozen at every temperature. Anharmonicity, the long free paths of sound waves, any electrons' heat and a film's interfaces are left out.", "known_error": "It failed its check, and can read far too low. For 17 films of silicon nitride, silicon and carbon at room temperature, it gave a median 0.7 of the measured value, and 0.4 to 1.0 for eight in ten. It told them apart no better than one constant does. Hydrogenated silicon came out at a third of the measured value, and a bulk diamond-like carbon at under a tenth. Three carbon films read 0.8 to 1.5 at room temperature, and 0.4 to 0.9 at 100 K.", "cautions": ["Some of these results are doubtful; see the notes after them."], "at_300_k_w_per_m_k": 1.34, "along_x_y_and_z_at_300_k_w_per_m_k": [1.6, 1.21, 1.23], "by_temperature_w_per_m_k": {"100 K": 0.397, "150 K": 0.687, "200 K": 0.952, "250 K": 1.17, "300 K": 1.34, "400 K": 1.58, "500 K": 1.73, "600 K": 1.82}, "notes_on_the_results": {"cautions": ["In this cell, halving or doubling the Gaussian changes the value at 100 K by 17%."]}}, "notes_on_the_results": {"remarks": ["The cells that count have small voids, as 3% of their volume lies over 2.5 Å from any atom."]}, "run_times": ["r²SCAN+rVV10 relaxation, perturbation theory and Allen–Feldman sums in our DFT code (100 atoms): 395 s on 16 vCPUs (AMD EPYC)."]}